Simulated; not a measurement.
{"formula": "Li2ScNpF8", "space_group": "C2", "property": "band gap", "method": {"name": "HSE06, without phonons or spin–orbit coupling", "program": "dft", "known_error": "We have no test on such magnets, and in our tests on four magnetic dioxides of actinides HSE06 missed the measured gap by 0.3 eV on average."}, "notes": ["The least direct gap is taken within one spin.", "Spin–orbit coupling, which is left out, splits a partly filled f shell, and may change this gap markedly.", "Coordinates of k are in the reciprocal axes of the conventional cell.", "The remaining notes are on the crystal's structure and ground state.", "A partly filled 5f shell has several states in r²SCAN, and a calculation can end in one that is up to 0.1 eV per atom above the lowest, with another gap and another ranking of the magnetic orders.", "The ground state's moments on neptunium are the spins alone, without the orbital moments that spin–orbit coupling brings. The real moments on neptunium, and their order, may be quite different, or they may vanish.", "r²SCAN puts the filled 5f levels of neptunium too high and the empty ones too low, so the real gap may be much wider than r²SCAN's, as it was by 1.5 to 2 eV in our tests of three dioxides.", "r²SCAN can choose the wrong magnetic order, or give one to a crystal that really has none."], "caution": "The crystal's structure or ground state is in some doubt; see the notes after the results.", "structure": {"cell": {"a": 7.223, "b": 10.779, "c": 5.108, "beta": 134.15}, "sites": [["Li", "2a", 0, 0, 0], ["Li", "2b", 0, 0.2415, 0.5], ["Sc", "2a", 0, 0.4948, 0], ["Np", "2b", 0, 0.7468, 0.5], ["F", "4c", 0.1395, 0.332, 0.3563], ["F", "4c", 0.1845, 0.9245, 0.9028], ["F", "4c", 0.2127, 0.5641, 0.5261], ["F", "4c", 0.2183, 0.6563, 0.0715]], "relaxed_in": "r²SCAN", "starting_structure": "a calculated one from the Alexandria database"}, "values": {"band_gap_eV": 3.53, "gap_type": "indirect, but nearly direct", "valence_top_at": "zone-boundary point k = (0, 1, 0)", "conduction_bottom_at": "zone-boundary point k = (1, 0, −0.5)", "least_direct_gap_eV": 3.55, "least_direct_gap_at": "zone-boundary point k = (1, 0, −0.5)", "band_gap_with_spin_orbit_eV": null}, "ground_state": {"method": "r²SCAN", "program": "dft", "energy_above_hull_meV_per_atom": 40, "band_gap_eV": 1.72, "band_gap_with_spin_orbit_eV": 1.38, "magnetic_order": "ferromagnetic", "kind_of_order_is_decided_in_this_method": false}, "notes_on_the_results": {"notes": ["Both edges belong to the majority spin.", "HSE06 with spin–orbit coupling isn't set up here for magnets. The change that the coupling makes in r²SCAN would leave a gap of 3.19 eV, but what it does to this partly filled shell there needn't hold in HSE06.", "The remaining notes are on the crystal's structure and ground state.", "The magnetic order is undecided, since the lowest states are too close to rank with confidence.", "A run with spin–orbit coupling can settle in several states, so it was started both afresh and from the saved density of a run without the coupling. The start from the density gives the values with the coupling, since it ended 190 meV per Np atom below the fresh start, which had a gap of 1.27 eV. These starts can't rule out a still lower state. Each run that read the density was on the DFT code, and its time includes a repeat of the run that saved it."]}, "run_times": {"this_property": ["HSE06 single point with band energies, 2 runs (12 atoms, 48 k-points, bands at 4 k-points, spin-polarised): 3.5 to 4.4 min each on 16 vCPUs.", "PBEsol+U single point, 2 runs (12 atoms, 16 k-points, spin-polarised): 11 to 30 s each on 4 vCPUs (Intel Xeon).", "PBEsol+U search for the lowest filling of the orbitals (12 atoms, 16 k-points, spin-polarised, light settings): 44 s on 4 vCPUs (Intel Xeon).", "Together these used 2.2 vCPU-hours."]}}